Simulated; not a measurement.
{"formula": "ScFeSi2", "space_group": "Cmce", "property": "relaxed structure and formation energy", "method": {"name": "r²SCAN", "program": "dft", "known_error": "On magnetic metals in our tests, it missed measured formation enthalpies by 0.08 eV per atom and volumes by 2% on average. Its competing phases and elements may have used any of our builds. Put on one zero, their energies agreed within 0.13 meV per atom in nine of ten, but about one magnetic run in fifty ended in another state."}, "notes": ["A learned potential took the relaxation's first steps, and DFT finished it. No distortion of lower symmetry was looked for, except any that an order of spins or orbitals brings, so the crystal may be unstable against one.", "The hull is built from a list of measured and predicted phases of these elements, in the same method. Most of those were relaxed by a learned potential and then loosely by DFT, which in a few left the potential's cell as it was.", "In our tests the cohesive energies of 22 transition metals missed by 0.4 eV per atom on average, and a compound carries its elements' errors in proportion.", "The states at the Fermi level are averaged over about 0.1 eV.", "A label such as Sc1 counts that element's sites, in the structure's order.", "The formation energy is relative to hcp Sc (ferromagnetic in r²SCAN, unlike the real metal; the moments lower that metal by about 40 meV per Sc atom), ferromagnetic bcc Fe and diamond Si.", "r²SCAN puts the magnetic metals Cr, Fe and Co too low in energy beside many of their compounds, so one that has been made can seem unstable, most of all where that element is among its competing phases. In our tests, the formation energies of CoSb, Co₂P, Zr₂Co, HfCo₂, FeGe, FeSi and Cr₃Si lay about 0.1 to 0.2 eV per atom above measured ones, but those of Pt's alloys with Cr or Fe (CrPt₃, FePt, FePt₃ and Fe₃Pt) lay about as far below.", "r²SCAN can give a metal moments that are too large, or that the real one lacks, and can choose the wrong order."], "caution": "Some of these results are doubtful; see the notes after them.", "structure": {"cell": {"a": 5.02, "b": 18.868, "c": 14.258}, "sites": [["Sc", "8f", 0, 0.0324, 0.1772], ["Sc", "8f", 0, 0.1226, 0.914], ["Sc", "8f", 0, 0.204, 0.6814], ["Fe", "8c", 0.25, 0.25, 0], ["Fe", "8e", 0.25, 0.1605, 0.25], ["Fe", "8f", 0, 0.0406, 0.6229], ["Si", "8d", 0.2465, 0, 0], ["Si", "8e", 0.25, 0.4145, 0.25], ["Si", "8f", 0, 0.0862, 0.358], ["Si", "8f", 0, 0.1388, 0.5077], ["Si", "8f", 0, 0.1659, 0.0996], ["Si", "8f", 0, 0.2363, 0.3563]], "relaxed_in": "r²SCAN", "before_relaxation": {"source": "a calculated one from the Materials Project", "space_group": "Cmce", "cell": {"a": 5.064, "b": 18.868, "c": 14.228}, "sites": [["Sc", "8f", 0, 0.0329, 0.1769], ["Sc", "8f", 0, 0.123, 0.9154], ["Sc", "8f", 0, 0.2039, 0.6811], ["Fe", "8c", 0.25, 0.25, 0], ["Fe", "8e", 0.25, 0.1612, 0.25], ["Fe", "8f", 0, 0.0409, 0.6232], ["Si", "8d", 0.2467, 0, 0], ["Si", "8e", 0.25, 0.4142, 0.25], ["Si", "8f", 0, 0.087, 0.3564], ["Si", "8f", 0, 0.1401, 0.5076], ["Si", "8f", 0, 0.1671, 0.1007], ["Si", "8f", 0, 0.2356, 0.3567]]}}, "values": {"formation_energy_eV_per_atom": -0.571, "energy_above_hull_meV_per_atom": 32, "cohesive_energy_eV_per_atom": 5.08, "band_gap_eV": 0.0, "states_at_fermi_level_per_eV_per_atom": 0.4, "unenhanced_sommerfeld_coefficient_mJ_per_K2_per_mol_of_atoms": 0.93, "density_g_per_cm3": 4.63, "volume_Å3_per_atom": 14.07, "magnetic_order": "ferrimagnetic", "kind_of_order_is_decided_in_this_method": false, "net_moment_μB_per_formula_unit": 0.04, "dimensions_of_bonding": 3, "is_polar": false, "nearest_neighbours_Å": {"Fe–Si": 2.3, "Si–Si": 2.35, "Sc–Si": 2.72}, "neighbours": {"Sc1": "8 Si at 2.75 to 2.88 Å, 5 Fe (2 at 2.91, 2 at 2.97 and 1 at 3.16 Å) and 3 Sc (1 at 3.20 and 2 at 3.26 Å)", "Sc2": "8 Si at 2.75 to 2.90 Å, 4 Fe (2 at 2.98 and 2 at 3.00 Å) and 3 Sc (1 at 3.20 and 2 at 3.24 Å)", "Sc3": "7 Si at 2.72 to 2.80 Å, 5 Fe (2 at 3.00, 2 at 3.01 and 1 at 3.20 Å) and 4 Sc (2 at 3.18 and 2 at 3.24 Å)", "Fe1 and Fe2": "6 Si at 2.42 to 2.49 Å, 2 Fe at 2.51 Å and 4 Sc at 2.91 to 3.01 Å [icosahedron]", "Fe3": "6 Si at 2.30 to 2.48 Å and 6 Sc at 2.97 to 3.20 Å [icosahedron]", "Si1": "2 Fe at 2.30 Å, 2 Si at 2.47 and 2.55 Å and 4 Sc (2 at 2.88 and 2 at 2.90 Å) [4 more Si at 2.89 to 2.91 Å]", "Si2": "2 Fe at 2.36 Å, 2 Si at 2.51 Å and 6 Sc (4 at 2.75 and 2 at 2.76 Å)", "Si3": "4 Si (1 at 2.35, 1 at 2.83 and 2 at 2.89 Å), 3 Fe (1 at 2.41 and 2 at 2.43 Å) and 3 Sc (2 at 2.75 and 1 at 2.77 Å)", "Si4": "6 Si (1 at 2.35 and 5 at 2.84 to 2.98 Å), 3 Fe (2 at 2.45 and 1 at 2.48 Å) and 3 Sc (2 at 2.76 and 1 at 2.77 Å) [distorted icosahedron]", "Si5": "4 Fe (2 at 2.47 and 2 at 2.49 Å), 3 Sc (1 at 2.72, 1 at 2.75 and 1 at 2.77 Å) and 6 Si (2 at 2.91, 2 at 2.98 and 2 at 2.99 Å)", "Si6": "4 Fe (2 at 2.42 and 2 at 2.43 Å), 4 Sc (1 at 2.74, 1 at 2.79 and 2 at 2.80 Å) and 4 Si (1 at 2.83, 1 at 2.84 and 2 at 2.91 Å) [distorted icosahedron]"}, "lowest_mixture_of_other_formulas": [{"formula": "Sc2Fe3Si5", "space_group": "P4/mnc", "share_of_atoms": 0.833, "formation_energy_eV_per_atom": -0.549, "structure_is_from": "the Materials Project"}, {"formula": "ScSi", "space_group": "Cmcm", "share_of_atoms": 0.167, "formation_energy_eV_per_atom": -0.87, "structure_is_from": "the Materials Project"}], "energy_above_that_mixture_meV_per_atom": 32}, "measured": ["Measured: density 4.52 g/cm³ (X-ray density, X-ray diffraction)."], "notes_on_the_results": {"notes": ["Another structure of this formula, one from the Materials Project in space group Pbam, lies 7 meV per atom above the crystal.", "The relaxed crystal is itself among the listed phases, one from the Materials Project, and the Materials Project or the COD lists a sample in its space group.", "The magnetic order is undecided, since the lowest states are too close to rank with confidence."]}, "run_times": {"relaxation_and_ground_state": ["The learned potential PET-OMat, first guess at the structure, which DFT may not use (48 atoms): 10 s on 4 vCPUs (Intel Xeon).", "r²SCAN single point, 37 runs: from 20 s (48 atoms, 96 k-points, light settings) to 6.5 min (96 atoms, 48 k-points, spin-polarised, light settings) on 16 vCPUs, summing to 90 min.", "r²SCAN relaxation, 4 runs (spin-polarised): from 71 s (48 atoms, 81 k-points, 5 steps) to 7.3 min (48 atoms, 81 k-points, 9 steps) on 16 vCPUs (AMD EPYC), summing to 17 min.", "r²SCAN single point, 2 runs (48 atoms, 96 k-points, spin-polarised, light settings): 5.4 to 16 min each on 32 vCPUs.", "r²SCAN single point, 6 runs (spin-polarised, light settings): from 2.4 min to 21 min (both of those: 48 atoms, 96 k-points) on 16 vCPUs (AMD EPYC), summing to 48 min.", "r²SCAN relaxation (48 atoms, 81 k-points, spin-polarised, 7 steps): 30 min on 16 vCPUs (AMD EPYC).", "r²SCAN single point with band energies (48 atoms, 144 k-points, bands at 99 k-points, spin-polarised): 2.7 min on 16 vCPUs (AMD EPYC).", "Together these used 61 vCPU-hours."]}}